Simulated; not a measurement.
{"formula": "Cs3BiF7", "space_group": "Cm", "property": "band gap", "method": {"name": "HSE06, without phonons or spin–orbit coupling, but for the values that name the coupling", "program": "dft", "known_error": "We have no test on such magnets, and in our tests on 44 magnetic insulators of 3d metals HSE06 missed the measured gap by 0.7 eV on average."}, "notes": ["Whether the gap is direct is judged in the zone of the magnetic cell, which is twice as large as the crystal's primitive cell and folds its bands.", "That is with the moments along c, and is only an estimate, since a magnet's band edges may be other states in the two methods.", "The remaining notes are on the crystal's structure and ground state.", "r²SCAN can choose the wrong magnetic order, or give one to a crystal that really has none."], "caution": "The crystal's structure or ground state is in some doubt; see the notes after the results.", "values": {"band_gap_eV": 1.38, "gap_type": "indirect", "least_direct_gap_eV": 1.48, "band_gap_with_spin_orbit_eV": 1.38, "sizes_of_the_largest_moments_within_atomic_spheres_μB": {"Bi": 0.16, "F": 0.11}}, "structure": {"cell": {"a": 9.864, "b": 9.193, "c": 7.371, "beta": 130.12}, "sites": [["Cs", "2a", 0, 0, 0], ["Cs", "4b", 0.0119, 0.2637, 0.5594], ["Bi", "2a", 0.5486, 0, 0.1063], ["F", "2a", 0.3721, 0, 0.1883], ["F", "2a", 0.7052, 0, 0.9945], ["F", "2a", 0.8128, 0, 0.4815], ["F", "4b", 0.112, 0.2754, 0.2493], ["F", "4b", 0.3715, 0.1457, 0.8062]], "relaxed_in": "r²SCAN", "starting_structure": "a calculated one from the Alexandria database"}, "ground_state": {"method": "r²SCAN", "program": "dft", "energy_above_hull_meV_per_atom": 42, "band_gap_eV": 0.52, "band_gap_with_spin_orbit_eV": 0.52, "magnetic_order": "antiferromagnetic"}, "notes_on_the_results": {"notes": ["Spin–orbit coupling doesn't change the gap in r²SCAN on this structure, and so is taken not to change HSE06's.", "The coupling changes the ground state's gap by at most a third, and on average narrows its direct gaps by under a third of the least one, so the bands are taken not to be inverted by it.", "The remaining notes are on the crystal's structure and ground state.", "Each spin is spread over several atoms or lies between them. The spin density's absolute value adds up to 1.11 μB per formula unit, and the moments within atomic spheres, without their signs, to 0.88. The state that counts as parallel spins has a net moment of 1.00 μB per formula unit.", "By the formula's charges, its Bi has a partly filled s shell, so in the real crystal those ions may split into two valences, and have no moments. In our tests the lowest forms of BaBiO₃, SrBiO₃ and BiO₂ had two Bi sites and no moments.", "Another opposed order of its spins, which wasn't relaxed, may lie as low, and would have somewhat different moments and bands."]}, "run_times": {"this_property": ["HSE06 single point with band energies (22 atoms, 16 k-points, bands at 4 k-points, spin-polarised): 6.2 min on 16 vCPUs (Intel Xeon)."]}}